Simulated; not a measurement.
{"formula": "Ba2RhAu3Sn4", "space_group": "P-4m2", "property": "Bader charges", "method": {"name": "r²SCAN, with Bader's analysis of the density", "program": "our DFT code", "known_error": "In our tests on over 100 crystals, our DFT code's and VASP's mean charges of an element differed by 0.01 e in the median, and by about 0.3 e at most, in perchlorates, where our DFT code's match a calculation with all the electrons."}, "notes": ["Sites are numbered by element in the order of the structure's list, and are given only where an element's atoms differ by 0.05 e or more.", "A Bader charge is not an oxidation state: in a salt it's usually smaller, and in an alloy it also counts how the atoms share the space.", "Our own script averages the atoms' charges, and gives any maximum of the density on a bond between two like atoms of a non-metal or metalloid to those atoms.", "Electrons between the atoms, as in an electride, count as an atom's unless the density has a maximum there.", "The values leave out spin–orbit coupling."], "values": {"mean_charges_e": {"Ba": 1.32, "Rh": -0.74, "Au": -1.02, "Sn": 0.29}, "charges_of_unlike_sites_e": {"Au1": -0.91, "Au2": -1.08, "Sn1": 0.26, "Sn2": 0.25, "Sn3": 0.32}, "mean_basin_volumes_Å3": {"Ba": 26.7, "Rh": 23.9, "Au": 27.8, "Sn": 23.9}}, "structure": {"cell": {"a": 4.795, "c": 11.149}, "sites": [["Ba", "2g", 0, 0.5, 0.2435], ["Rh", "1a", 0, 0, 0], ["Au", "1b", 0.5, 0.5, 0], ["Au", "2g", 0, 0.5, 0.6366], ["Sn", "1c", 0.5, 0.5, 0.5], ["Sn", "1d", 0, 0, 0.5], ["Sn", "2g", 0, 0.5, 0.8864]], "relaxed_in": "r²SCAN", "starting_structure": "a calculated one from the Alexandria database"}, "ground_state": {"method": "r²SCAN", "program": "our DFT code", "energy_above_hull_meV_per_atom": 39, "magnetic_order": "none"}, "run_times": {"this_property": ["Our DFT code, r²SCAN single point with Bader charges (10 atoms, 384 k-points): 47 s on 4 vCPUs (AMD EPYC)."]}}